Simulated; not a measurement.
{"formula": "C6H10O3", "space_group": "C2/c", "property": "Bader charges", "method": {"name": "r²SCAN+rVV10, with Bader's analysis of the density", "program": "our DFT code", "known_error": "In our tests on over 100 crystals, our DFT code's and VASP's mean charges of an element differed by 0.01 e in the median, and by about 0.3 e at most, in perchlorates, where our DFT code's match a calculation with all the electrons."}, "notes": ["Sites are numbered by element in the order of the structure's list, and are given only where an element's atoms differ by 0.05 e or more.", "A Bader charge is not an oxidation state: in a salt it's usually smaller, and in an alloy it also counts how the atoms share the space.", "Our own script averages the atoms' charges, and gives any maximum of the density on a bond between two like atoms of a non-metal or metalloid to those atoms.", "The remaining notes are on the crystal's structure and ground state.", "In a crystal of molecules, the gap in r²SCAN+rVV10 was typically 35 to 45% narrower than by G₀W₀ in our tests."], "structure": {"cell": {"a": 16.516, "b": 5.913, "c": 12.299, "beta": 101.62}, "sites": [["C", "8f", 0.0842, 0.2101, 0.1572], ["C", "8f", 0.0941, 0.335, 0.9616], ["C", "8f", 0.1251, 0.0222, 0.2358], ["C", "8f", 0.1364, 0.2248, 0.0674], ["C", "8f", 0.1566, -0.0254, 0.0514], ["C", "8f", 0.1811, 0.1091, 0.6714], ["H", "8f", 0.0211, 0.1617, 0.1176], ["H", "8f", 0.041, 0.4802, 0.6706], ["H", "8f", 0.0781, 0.0851, 0.7603], ["H", "8f", 0.1008, 0.1116, 0.5082], ["H", "8f", 0.115, 0.5175, 0.8402], ["H", "8f", 0.1609, 0.0987, 0.3112], ["H", "8f", 0.1746, 0.2918, 0.6776], ["H", "8f", 0.1939, 0.3156, 0.1005], ["H", "8f", 0.2055, 0.048, 0.5046], ["H", "8f", 0.2459, 0.0665, 0.7037], ["O", "8f", 0.0209, 0.3033, 0.9197], ["O", "8f", 0.0817, 0.4175, 0.2152], ["O", "8f", 0.1435, 0.4626, 0.9161]], "relaxed_in": "r²SCAN+rVV10", "starting_structure": "a measured one from the Crystallography Open Database"}, "values": {"mean_charges_e": {"C": 0.37, "H": 0.15, "O": -1.24}, "charges_of_unlike_sites_e": {"C1": 0.53, "C2": 1.64, "C3": 0.0, "C4": 0.02, "C5": 0.01, "C6": 0.01, "H1": 0.04, "H2": 0.64, "H3": 0.02, "H4": 0.03, "H5": 0.66, "H6": 0.01, "H7": 0.03, "H8": 0.03, "H9": 0.03, "H10": 0.0}, "mean_basin_volumes_Å3": {"C": 7.4, "H": 5.5, "O": 15.9}}, "ground_state": {"method": "r²SCAN+rVV10", "program": "our DFT code", "energy_above_hull_meV_per_atom": 120, "magnetic_order": "none"}, "notes_on_the_results": {"notes": ["The remaining notes are on the crystal's structure and ground state.", "Its volume ends 10% smaller than in the measured structure from which it began. The calculation leaves out thermal and zero-point expansion."]}, "run_times": {"this_property": ["Our DFT code, r²SCAN+rVV10 single point with Bader charges (76 atoms, 81 k-points): 40 s on 16 vCPUs (Intel Xeon)."]}}